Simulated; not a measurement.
{"formula": "CrPd5Pt2", "space_group": "Pbam", "property": "relaxed structure and formation energy", "method": {"name": "r²SCAN", "program": "dft", "known_error": "On magnetic metals in our tests, it missed measured formation enthalpies by 0.08 eV per atom and volumes by 2% on average. Its competing phases and elements may have used any of our builds. Put on one zero, their energies agreed within 0.13 meV per atom in nine of ten, but about one magnetic run in fifty ended in another state."}, "notes": ["A learned potential took the relaxation's first steps, and DFT finished it. No distortion of lower symmetry was looked for, except any that an order of spins or orbitals brings, so the crystal may be unstable against one.", "The values with spin–orbit coupling rest on a further run, with no atom moved and the spins started along c. All the others leave it out.", "The hull is built from a list of measured and predicted phases of these elements, in the same method. Most of those were relaxed by a learned potential and then loosely by DFT, which in a few left the potential's cell as it was.", "In our tests the cohesive energies of 22 transition metals missed by 0.4 eV per atom on average, and a compound carries its elements' errors in proportion.", "The states at the Fermi level are averaged over about 0.1 eV.", "A label such as Pd1 counts that element's sites, in the structure's order.", "The formation energy is relative to antiferromagnetic bcc Cr, fcc Pd (ferromagnetic in r²SCAN, unlike the real metal; the moments lower that metal by about 10 meV per Pd atom) and fcc Pt.", "Our list of phases has no other structure of this formula, so none was compared.", "r²SCAN puts the magnetic metals Cr, Fe and Co too low in energy beside many of their compounds, so one that has been made can seem unstable, most of all where that element is among its competing phases. In our tests, the formation energies of CoSb, Co₂P, Zr₂Co, HfCo₂, FeGe, FeSi and Cr₃Si lay about 0.1 to 0.2 eV per atom above measured ones, but those of Pt's alloys with Cr or Fe (CrPt₃, FePt, FePt₃ and Fe₃Pt) lay about as far below.", "r²SCAN can give a metal moments that are too large, or that the real one lacks, and can choose the wrong order."], "values": {"formation_energy_eV_per_atom": -0.136, "energy_above_hull_meV_per_atom": 19, "cohesive_energy_eV_per_atom": 4.55, "band_gap_eV": 0.0, "states_at_fermi_level_per_eV_per_atom": 1.37, "unenhanced_sommerfeld_coefficient_mJ_per_K2_per_mol_of_atoms": 3.23, "density_g_per_cm3": 13.63, "volume_Å3_per_atom": 14.84, "magnetic_order": "antiferromagnetic", "kind_of_order_is_decided_in_this_method": true, "net_moment_μB_per_formula_unit": 0.0, "formation_energy_with_spin_orbit_eV_per_atom": -0.137, "band_gap_with_spin_orbit_eV": 0.0, "states_at_fermi_level_with_spin_orbit_per_eV_per_atom": 1.27, "dimensions_of_bonding": 3, "is_polar": false, "nearest_neighbours_Å": {"Cr–Pd": 2.7, "Pd–Pt": 2.71}, "neighbours": {"Cr": "8 Pd (2 at 2.70 and 6 at 2.76 Å) and 4 Pt at 2.73 Å [cuboctahedron]", "Pd1": "4 Pt at 2.75 Å, 2 Cr at 2.76 Å and 6 Pd (4 at 2.76 and 2 at 2.80 Å) [cuboctahedron]", "Pd2": "1 Cr at 2.70 Å, 7 Pd at 2.74 to 2.80 Å and 4 Pt (2 at 2.74 and 2 at 2.82 Å) [cuboctahedron]", "Pd3": "4 Pt at 2.71 to 2.79 Å, 6 Pd (2 at 2.74, 2 at 2.76 and 2 at 2.78 Å) and 2 Cr at 2.76 Å [cuboctahedron]", "Pt": "10 Pd at 2.71 to 2.82 Å and 2 Cr at 2.73 Å [cuboctahedron]"}, "shortest_distances_of_other_pairs_Å": {"Pt–Pt": 3.8, "Cr–Cr": 3.92}, "lowest_mixture_of_other_formulas": [{"formula": "Pd", "share_of_atoms": 0.625}, {"formula": "CrPt2", "space_group": "I4/mmm", "share_of_atoms": 0.375, "formation_energy_eV_per_atom": -0.413, "structure_is_from": "our own calculations"}], "energy_above_that_mixture_meV_per_atom": 19}, "structure": {"cell": {"a": 5.511, "b": 11.001, "c": 3.916}, "sites": [["Cr", "2a", 0, 0, 0], ["Pd", "2c", 0, 0.5, 0], ["Pd", "4g", 0.0018, 0.2459, 0], ["Pd", "4h", 0.2498, 0.8747, 0.5], ["Pt", "4h", 0.2461, 0.121, 0.5]], "relaxed_in": "r²SCAN", "before_relaxation": {"source": "a calculated one from the Alexandria database", "space_group": "Pbam", "cell": {"a": 5.578, "b": 11.131, "c": 3.907}, "sites": [["Cr", "2a", 0, 0, 0], ["Pd", "2c", 0, 0.5, 0], ["Pd", "4g", 0, 0.2462, 0], ["Pd", "4h", 0.2495, 0.8752, 0.5], ["Pt", "4h", 0.243, 0.1202, 0.5]]}}, "run_times": {"relaxation_and_ground_state": ["The learned potential PET-OMat, first guess at the structure, which DFT may not use (16 atoms): 16 s on 4 vCPUs (AMD EPYC).", "r²SCAN single point (16 atoms, 40 k-points, spin-polarised): 29 s on 4 vCPUs (Intel Xeon).", "r²SCAN single point, 14 runs (spin-polarised): from 11 s (16 atoms, 192 k-points, light settings) to 84 s (32 atoms, 96 k-points, light settings) on 16 vCPUs, summing to 9.1 min.", "r²SCAN relaxation, 4 runs (spin-polarised): from 74 s (32 atoms, 105 k-points, 4 steps) to 2.0 min (32 atoms, 90 k-points, 4 steps) on 16 vCPUs, summing to 6.3 min.", "r²SCAN single point with band energies (32 atoms, 224 k-points, bands at 114 k-points, spin-polarised): 87 s on 16 vCPUs (AMD EPYC).", "r²SCAN single point with density of states (32 atoms, 54 k-points, 432-point k-mesh for the density of states, spin-polarised): 1.8 min on 16 vCPUs (Intel Xeon).", "r²SCAN+SOC single point with density of states (32 atoms, 54 k-points, 432-point k-mesh for the density of states): 6.5 min on 16 vCPUs (Intel Xeon).", "Together these used 6.8 vCPU-hours."]}}